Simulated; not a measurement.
{"formula": "AgSc2PuO8", "space_group": "C2/m", "property": "effective masses", "method": {"name": "r²SCAN without spin–orbit coupling or phonons, as the bare bands' conductivity masses, averaged over each edge's carriers at 300 K", "program": "The DFT code and BoltzTraP2 26.3.1", "known_error": "We have no test on magnets or on f bands, whose masses depend strongly on the functional."}, "notes": ["A carrier's mass is the harmonic mean over directions.", "The distance to the next band is the least at one k-point, among the states within 0.1 eV of the edge.", "The moments are held in their order, which a real crystal may have lost at 300 K. Another order, even of nearly the same energy, can halve or double a heavy mass.", "In reality an actinide's 5f bands are much changed by spin–orbit coupling and by correlation, which are left out, so the figures for any edge that is made of them are only a rough guide.", "The remaining notes are on the crystal's structure and ground state.", "A partly filled 5f shell has several states in r²SCAN, and a calculation can end in one that is up to 0.1 eV per atom above the lowest, with another gap and another ranking of the magnetic orders.", "r²SCAN puts the filled 5f levels of plutonium too high and the empty ones too low, so the real gap may be much wider than r²SCAN's, as it was by 1.5 to 2 eV in our tests of three dioxides.", "r²SCAN can choose the wrong magnetic order, or give one to a crystal that really has none."], "caution": "Some of these results are doubtful; see the notes after them.", "structure": {"cell": {"a": 7.04, "b": 6.59, "c": 6.639, "beta": 96.28}, "sites": [["Ag", "2a", 0, 0, 0], ["Sc", "4i", 0.4739, 0, 0.234], ["Pu", "2c", 0, 0, 0.5], ["O", "4g", 0, 0.3049, 0], ["O", "4h", 0, 0.3001, 0.5], ["O", "4i", 0.1824, 0, 0.2508], ["O", "4i", 0.2122, 0, 0.6888]], "relaxed_in": "r²SCAN", "starting_structure": "a calculated one from the Alexandria database"}, "values": {"electron_mass_mₑ": 0.85, "electron_masses_by_direction_mₑ": {"along b": 0.4, "at 14° from the normal to the ab plane": 1.2, "at 14° from a": 4.5}, "electron_density_of_states_mass_mₑ": 1.3, "effective_density_of_conduction_states_at_300_K_per_cm3": 3.6e+19, "distance_to_the_next_conduction_band_of_its_spin_eV": 0.49, "hole_mass_mₑ": 3.0, "hole_masses_by_direction_mₑ": {"along b": 1.6, "at 12° from the normal to the ab plane": 3.2, "at 12° from a": 12}, "hole_density_of_states_mass_mₑ": 6.3, "effective_density_of_valence_states_at_300_K_per_cm3": 3.9e+20, "distance_to_the_next_valence_band_of_its_spin_eV": 0.06}, "ground_state": {"method": "r²SCAN", "program": "dft", "energy_above_hull_meV_per_atom": 90, "magnetic_order": "antiferromagnetic"}, "notes_on_the_results": {"notes": ["The gap of these bands, 0.91 eV, is well under HSE06's, 2.04, so their edges may be other states than the real ones, or have other shapes.", "The magnetic cell is twice as large as the crystal's primitive cell. That folds the bands, so the next band can be the same one, brought from another wavevector.", "The remaining notes are on the crystal's structure and ground state.", "The ground state's moments on plutonium are the spins alone, without the orbital moments that spin–orbit coupling brings. The real moments on plutonium, and their order, may be quite different, or they may vanish."]}, "run_times": {"this_property": ["r²SCAN single point with band energies, 5 runs (24 atoms, 128 k-points, spin-polarised): from 25 s (bands at 99 k-points) to 1.8 min (bands at 320 k-points) on 16 vCPUs, summing to 5.8 min.", "BoltzTraP2, band interpolation and Boltzmann transport (24 atoms, 16 bands, 624 irreducible k-points): 16 s on 4 vCPUs (AMD EPYC).", "Together these used 95 vCPU-minutes."]}}